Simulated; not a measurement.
{"fragment": "SiH3CH3", "formula": "SiCH6", "covered_by": "CH2CHCH2*, 4 in the cell, or 3.4 a nm²", "face": "CoSi(100)", "about": "Part of a network of reactions for the thermal atomic layer deposition of CoSi on itself. The slab was cut from the crystal at rev-vdW-DF2's lattice (a = 4.419 Å), and is 7.5 Å thick, with its lowest 50% of atoms held and Co and Si outermost. In rev-vdW-DF2 it had the lowest surface energy, by only 1 to 3%, of 29 endings of 6 low-index faces that aren't polar, each in its smallest cell, at chemical potentials midway between those of the film's equilibria with its two neighbouring solids. In rev-vdW-DF2's tests of this slab with Cl, CO and an adatom, a finer k-mesh than the energies' moved an energy of adsorption by up to 0.008 eV (0.5%), a wider cell (where the site was the same) by 0.005 eV (0.3%), and more held layers by 0.01 eV (0.7%), where the percentages are of those energies' mean size. The clean slab has no moment in rev-vdW-DF2, but r²SCAN+rVV10 has a magnetic state that is 20 meV an atom lower, which isn't used.", "method": "Plane-wave PAW DFT in our DFT code. rev-vdW-DF2 made the structures and vibrations, from starts that learned potentials proposed, and r²SCAN+rVV10, optB88-vdW and RPBE are single points on those structures. optB88-vdW is close kin to rev-vdW-DF2, so their agreement shows little. RPBE has no dispersion, so it binds large fragments too weakly, to the slab and to each other. A star marks what is adsorbed. Energies are electronic, with no zero-point energy unless they say so. PET-MAD ran with D3 dispersion. The slab is Co48Si48, with its lowest 48 atoms held, in a cell of 1.17 nm² by 27.5 Å, with a dipole correction. Its k-mesh is 2×2 shifted for structures and 3×3 for energies, which are extrapolated from a Gaussian smearing of 0.2 eV. Each energy had a search for lower electronic states. rev-vdW-DF2's also tested for a magnet, and the other methods have spin only where it found one. In a bond or a structure the slab's atoms are marked (s) and the layer's (l), and z is from the slab's highest atom under the layer alone. Atoms count as bonded within 1.22 times the sum of their covalent radii plus 0.1 Å, and hollows of different stacking aren't told apart. Wavenumbers are with the slab held still, so by the reduced mass the stretch of a bond to one of its atoms is too low, by up to about half where that atom is much the lighter. The layer is held still too, so the stretch of a heavy atom's bond to one of its light atoms can be several times too low. The layer's copies are spectators, and whatever the equation names is added to them. Every structure has that same count, which stay whole on the slab but are arranged anew, and its energy is taken against the layer alone, as its own search arranged it, which needn't be the lowest way. What is added can squeeze the spectators into the rest of a small cell, which can cost more than on a wide face at this coverage. Only a metal atom that is added, bare or in a complex, may bond to spectators, and not if one of its ligands is their like. Any other bond to one counts as another species, and so as another step. Whether such a layer would form, or last at a process's temperature, isn't tested here.", "the_layer_alone_in_rev-vdW-DF2": {"copies_by_their_bonds": {"C to 1 Co (×2); C to 1 Si": 4}}, "known_errors": ["Against 9 binding energies of H, O and small molecules on Ru, Rh and Ir, derived from measurements, the mean absolute error was 0.33 eV (29% of the mean size) in rev-vdW-DF2, 0.49 (43%) in r²SCAN+rVV10, 0.33 (29%) in optB88-vdW and 0.29 (25%) in RPBE. In rev-vdW-DF2, all of them were too strong. RPBE's error is mostly that of NH₃ and two alkanes, which it binds too weakly or not at all. In rev-vdW-DF2, 7 differences between them of over 0.2 eV (0.61 on average) were 25% off, and 100% had the right sign. So rev-vdW-DF2 missed our pass mark (0.2 eV and 25%, with differences under 50% off and 85% right in sign). Trends between faces are barely tested. No measured case had a halogen, a precursor or a large ligand, or was on Mo or a compound.", "That check is of clean faces. Among spectators only two values were checked, water's binding among O on Ru and CO's barrier to burning among O on Rh (with 0.44 of a layer, against the measured 0.5), and the mean absolute error was 0.18 eV (20% of the mean size) in rev-vdW-DF2, 0.33 (37%) in r²SCAN+rVV10, 0.18 (21%) in optB88-vdW and 0.27 (30%) in RPBE. These are too few for a pass.", "A lower arrangement may exist. A fragment that is no step's reactant has seldom had such a start.", "Of 161 random states and tops on covered faces, a search twice as long from another seed found one lower by over 0.1 eV for 29 (18%), by 1.12 eV at most, and only a higher one for 25. It found one for 1 of the 2 that had none.", "In 14 random cases with no spin in the narrower cells, VASP's r²SCAN+rVV10 gave the saddles' heights over their two ends within 0.008 eV of this program's on average (1.0% of their mean size), and 0.04 eV at worst."], "search": "The learned potential PET-MAD relaxed 56 starts, and then 48 changes to the lowest. The starts brought the free molecule down onto the layer or into a hole in it, or took its poses from the clean face, so a lower form may lie behind a barrier. Some were set aside, as it broke up (5 starts). Another learned potential relaxed the lowest again. DFT relaxed 5 of the proposed structures.", "reaction": "SiH3CH3(g) → SiH3CH3*", "its_energy_eV": {"covered": {"rev-vdW-DF2": -0.7, "r²SCAN+rVV10": -0.91, "optB88-vdW": -0.66, "RPBE": 0.56, "range": "1.47 eV, 208% of their mean size (0.25 eV without RPBE)", "signs": "differ, but only by RPBE's"}, "clean": {"rev-vdW-DF2": -1.22, "r²SCAN+rVV10": -1.47, "optB88-vdW": -1.11, "RPBE": -0.52}}, "rise_from_the_clean_face_eV": {"rev-vdW-DF2": 0.52, "r²SCAN+rVV10": 0.56, "optB88-vdW": 0.45, "RPBE": 1.08, "range": "0.63 eV, 97% of their mean size (0.11 eV without RPBE)", "signs": "agree"}, "entrance": "PET-MAD pressed the molecule through the layer onto the slab and lifted it off in several ways, and DFT relaxed only the highest point of the lowest one or two, with the height of its centre held and springs that keep its bonds from stretching far, which can raise it. A point whose layer then moved by over 0.8 Å is passed over, so the easiest way in may be lower. It lay 4.7 Å from the slab, and at -0.11 eV against the free molecule in rev-vdW-DF2. So no clear barrier over the gas was seen, but the potential may hide one further in. The layer moved by up to 0.5 Å in that relaxation, so a point further in may lie higher.", "in_rev-vdW-DF2": {"bonded": "Si to 1 Co; H to 1 Co", "bonded_on_the_clean_face": "Si to 1 Co and 1 Si; H to 1 Si; H to 1 Co", "bonds_to_the_slab_Å": {"Si5–Co(s)": [2.33], "H7–Co(s)": [1.49]}, "own_bonds_Å": {"C1–H2": 1.1, "C1–H3": 1.1, "C1–H4": 1.1, "C1–Si5": 1.9, "Si5–H6": 1.5, "Si5–H7": 1.8, "Si5–H8": 1.51}, "bader_charge_e": -0.07, "bader_charges_e": {"C1": -0.69, "H2": 0.01, "H3": 0.0, "H4": -0.0, "Si5": 2.25, "H6": -0.66, "H7": -0.31, "H8": -0.66}, "work_function_eV": {"the_layer_alone": 4.07, "with_it": 4.18}, "wavenumbers_cm-1": "53 103 140 169 199 258 427 513 618 658 685 844 859 913 937 1227 1404 1408 1966 2053 2073 2929 3001 3015", "to_the_nearest_spectators_Å": ["H6–H(l) 2.10", "H3–H(l) 2.22", "Si5–H(l) 2.76"], "structure_Å": "C1 0.00 0.00 3.19; H2 0.63 0.10 4.09; H3 -1.05 0.00 3.51; H4 0.22 -0.98 2.74; Si5 0.38 1.44 2.02; H6 1.88 1.47 1.96; H7 -1.22 1.37 1.19; H8 0.03 2.68 2.81; Co(s) -0.54 1.53 -0.13; H(l) 3.96 1.66 2.15; H(l) -2.29 -0.96 1.94; H(l) 2.12 3.55 2.32"}, "doubts": ["Some of these results are doubtful; see the notes after them."], "notes_on_the_results": {"doubts": ["On PET-MAD 10 of 40 starts of SiH3CH3* on the clean face broke up, so it may split as it lands. Its state is only the lowest that stayed whole."]}, "run_times": ["a search for a fragment's layers with the learned potential PET-MAD (176 atoms): 5,891 s on 16 vCPUs (AMD EPYC).", "anneals by molecular dynamics, and relaxations with a learned potential, and not DFT (128 atoms): 136 s on one shared H100.", "relaxations with a learned potential, and not DFT, 2 runs (128 to 136 atoms): 2 s each on one shared H100.", "rev-vdW-DF2 relaxation of a slab in our DFT code, 10 runs (128 to 136 atoms): 113 to 718 s each on 16 vCPUs (AMD EPYC, Intel Xeon).", "rev-vdW-DF2 single point on a slab in our DFT code, with a search for lower electronic states, 4 runs (128 to 136 atoms): 39 to 891 s each on 16 vCPUs (AMD EPYC).", "a search for a fragment's poses with the learned potential PET-MAD (104 atoms): 585 s on 16 vCPUs (AMD EPYC).", "a search for a fragment's poses among spectators with the learned potential PET-MAD (136 atoms): 1,190 s on 16 vCPUs (AMD EPYC).", "r²SCAN+rVV10 single point on a slab in our DFT code, with a search for lower electronic states, 3 runs (128 to 136 atoms): 161 to 358 s each on 16 vCPUs (AMD EPYC, Intel Xeon).", "optB88-vdW single point on a slab in our DFT code, with a search for lower electronic states, 3 runs (128 to 136 atoms): 61 to 274 s each on 16 vCPUs (AMD EPYC, Intel Xeon).", "RPBE single point on a slab in our DFT code, with a search for lower electronic states, 3 runs (128 to 136 atoms): 49 to 90 s each on 16 vCPUs (AMD EPYC).", "rev-vdW-DF2 force constants of an adsorbate by finite differences in our DFT code, 2 runs (136 atoms): 461 to 689 s each on 16 vCPUs (AMD EPYC, Intel Xeon).", "rev-vdW-DF2 relaxation with a molecule's height held in our DFT code, with the learned potential PET-MAD choosing the steps (136 atoms): 147 s on 16 vCPUs (Intel Xeon)."]}